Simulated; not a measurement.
{"material": "PtTe", "space_group": "R-3m (166)", "method": "Plane-wave PAW DFT in our DFT code, on a perfect, fully ordered crystal, which may really be disordered, or stable only at another pressure or temperature. The main method, r²SCAN, relaxed it at 0 K within its space group, and searched its primitive cell for a lower electronic or magnetic state. Its Fermi surface is in r²SCAN, PBEsol, LAK (the meta-GGA of Lebeda, Aschebrock and Kümmel), HSE06 and r²SCAN with spin–orbit coupling, all from that structure and any moments, with no further search. Spin–orbit coupling is left out unless it's named. The interpolated bands were cut into sheets at a row of energies, for a thermal mean at 295 K, and Chambers's formula was summed over the electrons' semiclassical orbits on them, without magnetic breakdown. Except in any section on phonons, the scattering isn't calculated. Every state is assumed to have either the same mean free path λ or the same relaxation time, whose size then cancels from the weak-field Hall coefficient.", "definitions": "The Hall tensor R is that of E = (R B) × J, and is negative for electrons. Its mean is a third of its trace. The Hall density is 1/|eR|, from that mean, and counts the carriers only for a single round pocket. ρλ is the resistivity times an equal path, and its mean is that of the mean conductivity. The Hall mobility is the size of the mean R over the mean resistivity, so in an anisotropic metal it mixes directions. It's left out where the anisotropy is extreme, or puts it above the mobility for every choice of axes. The ballistic conductance is per area of the named plane. x lies along a, y in the plane of a and b, and z at right angles to both.", "tests": "Our tests, as shares of a Hall tensor's largest component (or of 0.5e-10 m³/C, if that is more), for assumed scattering: in the main method, finer meshes and sheets moved about 4,000 metals' tensors at 0 K by a median 0.3%, about one in 100 by over 10%, and the worst by 56%. Our own sum over the triangles stands in for the orbits where the usual sheets failed, where ρλ differs over tenfold between directions, or where the tensors at 0 and 295 K lie very far apart. In PBEsol, VASP with BoltzTraP2 repeated 131 cells of up to 8 atoms within a median 2.5% for equal paths and 5% for equal times, though a tenth were over about 20% off, and the worst 73%. The finer settings moved the mean transverse magnetoresistance at 100 T nm by a median 0.3% of itself and up to 20%, where it's over 0.001%. HSE06's k-mesh is twice as coarse as the others', and neither it nor the phonons' meshes were tested.", "lab_check": "Our Hall coefficients missed their lab check, which was fixed beforehand for equal paths. In 15 nonmagnetic compounds at room temperature, two of them silicides and none an aluminide, the main method's differed from the measured ones by a median 59%, with one sign wrong, and 5 of 14 elements' signs were wrong too. For equal times the compounds' differed by 57%, with no sign wrong. With the phonons' own scattering they differed by 39%, with no sign wrong, in the 14 that gave a value. Most of the measurements are of films or were read off figures, and three doubtful ones were left out. Other studies of three of our worst misses, which we looked for only afterwards, differ from those used by up to tenfold and lie nearer to ours, so these figures may overstate our errors up to twofold.", "series": ["The Pt–Te system: Hall coefficients"], "doubts": ["Dispersion may matter to its structure, and was left out, so any weakly bound layers or chains may lie too far apart.", "Some of these results are doubtful; see the notes after them."], "with_the_phonons'_scattering": {"method": "The linearised Boltzmann equation was solved at 295 K, at each functional's own 0 K lattice and without spin–orbit coupling, with harmonic phonons and their couplings from density-functional perturbation theory. It leaves out thermal expansion, anharmonicity, defects and all other scattering. The mean free path is ρλ over the resistivity, averaged over three axes.", "by_method": {"r²SCAN": {"Hall_coefficient_1e-10_m3_C": {"field along a": 1.96, "field along c": 2.46, "mean": 2.13}, "resistivity_uohm_cm": {"along a": 10.7, "along c": 24.1, "mean": 13.2}, "mean_free_path_nm": 9.09, "Hall_mobility_cm2_V_s": 16.0, "cell_lengths_A": [3.977, 3.977, 20.724]}, "PBEsol": {"Hall_coefficient_1e-10_m3_C": {"field along a": 1.67, "field along c": 2.05, "mean": 1.79}, "resistivity_uohm_cm": {"along a": 10.2, "along c": 19.7, "mean": 12.1}, "mean_free_path_nm": 8.82, "Hall_mobility_cm2_V_s": 15.0, "cell_lengths_A": [3.962, 3.962, 19.864]}, "RPBE": {"Hall_coefficient_1e-10_m3_C": {"field along a": 2.05, "field along c": 2.9, "mean": 2.33}, "resistivity_uohm_cm": {"along a": 13.8, "along c": 34.9, "mean": 17.3}, "mean_free_path_nm": 7.5, "Hall_mobility_cm2_V_s": 14.0, "cell_lengths_A": [4.042, 4.042, 21.382]}}, "the_resistivity's_lab_check": "This method missed its lab check. At room temperature the main method differed from the measured phonon-limited resistivities of 10 compounds by a factor of 1.6 on average (7 too low). Studies of one compound can differ by 70%. It differed from 16 less certain values, most of which include defects' resistance, by a factor of 1.9 on average (15 too low)."}, "Hall_coefficient_at_295_K_for_assumed_scattering_1e-10_m3_C": {"r²SCAN": {"equal_mean_free_paths": {"field along a": 1.61, "field along c": 2.08, "mean": 1.77}, "equal_relaxation_times": {"field along a": 1.62, "field along c": 2.0, "mean": 1.75}}, "PBEsol": {"equal_mean_free_paths": {"field along a": 1.56, "field along c": 2.06, "mean": 1.73}, "equal_relaxation_times": {"field along a": 1.66, "field along c": 2.04, "mean": 1.79}}, "LAK": {"equal_mean_free_paths": {"field along a": 1.65, "field along c": 2.12, "mean": 1.8}, "equal_relaxation_times": {"field along a": 1.63, "field along c": 1.96, "mean": 1.74}}, "HSE06": {"equal_mean_free_paths": {"field along a": 1.54, "field along c": 2.1, "mean": 1.72}, "equal_relaxation_times": {"field along a": 1.43, "field along c": 1.91, "mean": 1.59}}, "r²SCAN with spin–orbit coupling": {"equal_mean_free_paths": {"field along a": 1.48, "field along c": 2.15, "mean": 1.7}, "equal_relaxation_times": {"field along a": 1.72, "field along c": 2.19, "mean": 1.87}}}, "its_mean_for_equal_paths": {"sign": "All 5 methods with a value have it positive, though they share that assumption.", "range_across_methods_1e-10_m3_C": 0.1, "as_percent_of_their_mean_size": 5.7}, "from_that_mean": {"r²SCAN": {"sign": "as of holes", "Hall_density_1e22_per_cm3": 3.53, "Hall_density_per_atom": 0.835, "Hall_mobility_for_each_nm_of_path_cm2_V_s": 1.44}, "PBEsol": {"sign": "as of holes", "Hall_density_1e22_per_cm3": 3.61, "Hall_density_per_atom": 0.854, "Hall_mobility_for_each_nm_of_path_cm2_V_s": 1.43}, "LAK": {"sign": "as of holes", "Hall_density_1e22_per_cm3": 3.46, "Hall_density_per_atom": 0.818, "Hall_mobility_for_each_nm_of_path_cm2_V_s": 1.45}, "HSE06": {"sign": "as of holes", "Hall_density_1e22_per_cm3": 3.62, "Hall_density_per_atom": 0.857, "Hall_mobility_for_each_nm_of_path_cm2_V_s": 1.39}, "r²SCAN with spin–orbit coupling": {"sign": "as of holes", "Hall_density_1e22_per_cm3": 3.67, "Hall_density_per_atom": 0.867, "Hall_mobility_for_each_nm_of_path_cm2_V_s": 1.32}}, "by_band_in_r²SCAN_for_equal_paths": {"about": "The bands near the Fermi level, upwards in energy, but for those with next to no part. Two that a screw axis sticks together on a face of the zone count as one.", "bands": [{"percent_of_the_conductivity": 1.7, "part_of_the_mean_Hall_coefficient_1e-10_m3_C": 0.282}, {"percent_of_the_conductivity": 20.0, "part_of_the_mean_Hall_coefficient_1e-10_m3_C": 0.619}, {"percent_of_the_conductivity": 26.0, "part_of_the_mean_Hall_coefficient_1e-10_m3_C": 0.579}, {"percent_of_the_conductivity": 52.3, "part_of_the_mean_Hall_coefficient_1e-10_m3_C": 0.289}]}, "magnetoresistance": {"about": "The rise of the resistivity in a field, in % and to no finer than 0.001, for equal paths. It depends only on the field times the path. A mean is over fields and currents along x, y and z. These values have no lab check.", "transverse_mean": {"r²SCAN": {"100 T nm": 0.74, "1000 T nm": 25.0}, "PBEsol": {"100 T nm": 0.82, "1000 T nm": 25.0}, "LAK": {"100 T nm": 0.67, "1000 T nm": 24.0}, "HSE06": {"100 T nm": 0.7, "1000 T nm": 24.0}, "r²SCAN with spin–orbit coupling": {"100 T nm": 0.54, "1000 T nm": 23.0}}, "longitudinal_mean": {"r²SCAN": {"100 T nm": 0.58, "1000 T nm": 22.0}, "PBEsol": {"100 T nm": 0.6, "1000 T nm": 22.0}, "LAK": {"100 T nm": 0.57, "1000 T nm": 23.0}, "HSE06": {"100 T nm": 0.53, "1000 T nm": 22.0}, "r²SCAN with spin–orbit coupling": {"100 T nm": 0.46, "1000 T nm": 22.0}}, "in_r²SCAN_at_100_T_nm": {"field along x": {"current along x": 0.34, "current along y": 0.36, "current along z": 1.2}, "field along y": {"current along x": 0.36, "current along y": 0.34, "current along z": 1.2}, "field along z": {"current along x": 0.65, "current along y": 0.65, "current along z": 1.1}}}, "Fermi_surface": {"r²SCAN": {"rho_lambda_1e-16_ohm_m2": {"along a": 10.4, "along c": 19.0, "mean": 12.3}, "mean_speed_1e5_m_s": 8.55, "ballistic_conductance_1e15_S_m2": {"(0001)": 0.496, "(10-10)": 0.677, "(11-20)": 0.679, "(10-11)": 0.674}}, "PBEsol": {"rho_lambda_1e-16_ohm_m2": {"along a": 10.3, "along c": 18.2, "mean": 12.1}, "mean_speed_1e5_m_s": 8.27, "ballistic_conductance_1e15_S_m2": {"(0001)": 0.511, "(10-10)": 0.684, "(11-20)": 0.688, "(10-11)": 0.681}}, "LAK": {"rho_lambda_1e-16_ohm_m2": {"along a": 10.4, "along c": 20.5, "mean": 12.5}, "mean_speed_1e5_m_s": 8.65, "ballistic_conductance_1e15_S_m2": {"(0001)": 0.476, "(10-10)": 0.673, "(11-20)": 0.672, "(10-11)": 0.668}}, "HSE06": {"rho_lambda_1e-16_ohm_m2": {"along a": 10.5, "along c": 20.0, "mean": 12.4}, "mean_speed_1e5_m_s": 9.75, "ballistic_conductance_1e15_S_m2": {"(0001)": 0.477, "(10-10)": 0.671, "(11-20)": 0.671, "(10-11)": 0.669}}, "r²SCAN with spin–orbit coupling": {"rho_lambda_1e-16_ohm_m2": {"along a": 10.7, "along c": 21.9, "mean": 12.9}, "mean_speed_1e5_m_s": 7.91, "ballistic_conductance_1e15_S_m2": {"(0001)": 0.44, "(10-10)": 0.649, "(11-20)": 0.653, "(10-11)": 0.647}}}, "at_0_K": {"Hall_coefficient_1e-10_m3_C": {"r²SCAN": {"equal_mean_free_paths": {"field along a": 1.61, "field along c": 2.08, "mean": 1.76}, "equal_relaxation_times": {"field along a": 1.62, "field along c": 2.0, "mean": 1.75}}}, "largest_change_of_a_component_with_finer_meshes_and_sheets_in_r²SCAN": {"equal_mean_free_paths": {"1e-10_m3_C": 0.004, "percent_of_the_largest_component": 0.2}, "equal_relaxation_times": {"1e-10_m3_C": 0.005, "percent_of_the_largest_component": 0.2}}}, "second_code": {"method": "VASP 6.6.1's PBEsol bands on the same structure, interpolated by BoltzTraP2 and summed at 295 K by our own code. That interpolation converges slowly where bands cross, so its values on a coarser mesh are given too.", "Hall_coefficient_1e-10_m3_C_from_6696_distinct_k_points": {"equal_mean_free_paths": {"field along a": 1.53, "field along c": 2.07, "mean": 1.71}, "equal_relaxation_times": {"field along a": 1.63, "field along c": 2.04, "mean": 1.77}}, "Hall_coefficient_1e-10_m3_C_from_2880_distinct_k_points": {"equal_mean_free_paths": {"field along a": 1.52, "field along c": 2.08, "mean": 1.71}, "equal_relaxation_times": {"field along a": 1.63, "field along c": 2.04, "mean": 1.77}}, "largest_difference_from_dft's_PBEsol_as_percent_of_its_largest_component": {"equal_mean_free_paths": 1.4, "equal_relaxation_times": 1.3}}, "copper_calculated_likewise": {"Hall_coefficient_at_295_K_1e-10_m3_C": {"with_the_phonons'_scattering": {"r²SCAN": -0.399, "PBEsol": -0.389, "RPBE": -0.477}, "equal_mean_free_paths": {"r²SCAN": -0.357, "PBEsol": -0.358, "LAK": -0.35, "HSE06": -0.375}, "equal_relaxation_times": {"r²SCAN": -0.452, "PBEsol": -0.453, "LAK": -0.444, "HSE06": -0.472}}, "transverse_magnetoresistance_at_100_T_nm_percent": {"r²SCAN": 0.027, "PBEsol": 0.027, "LAK": 0.027, "HSE06": 0.028}}, "structure_in_r²SCAN": {"conventional_cell": {"lengths_A": [3.9771, 3.9771, 20.7243], "angles_deg": [90.0, 90.0, 120.0]}, "primitive_vectors_A": [[1.9886, 1.1481, 6.9081], [-1.9886, 1.1481, 6.9081], [0.0, -2.2962, 6.9081]], "fractional_sites": [["Pt", 0.1307, 0.1307, 0.1307], ["Pt", 0.8693, 0.8693, 0.8693], ["Te", 0.4045, 0.4045, 0.4045], ["Te", 0.5955, 0.5955, 0.5955]]}, "notes_on_the_results": {"doubts": ["In HSE06 the program warned of a possible lower state, with a gap or unpaired spins, though true metals can get that warning too. None was searched for."]}, "run_times": ["r²SCAN relaxation of the crystal, with a search for lower electronic states, in our DFT code (4 atoms): 250 s on 32 vCPUs (Intel Xeon).", "r²SCAN Fermi sheets at 295 K, with their orbits in a magnetic field, in our DFT code (4 atoms): 138 s on 16 vCPUs (Intel Xeon).", "r²SCAN Fermi sheets at 0 K, with their orbits in a magnetic field, in our DFT code, 2 runs (4 atoms): 45 to 67 s each on 16 vCPUs (AMD EPYC, Intel Xeon).", "PBEsol Fermi sheets at 295 K, with their orbits in a magnetic field, in our DFT code (4 atoms): 126 s on 16 vCPUs (AMD EPYC 9755).", "LAK Fermi sheets at 295 K, with their orbits in a magnetic field, in our DFT code (4 atoms): 71 s on 16 vCPUs (Intel Xeon).", "HSE06 Fermi sheets at 295 K, with their orbits in a magnetic field, in our DFT code (4 atoms): 98 s on 16 vCPUs (Intel Xeon).", "r²SCAN with spin–orbit coupling Fermi sheets at 295 K, with their orbits in a magnetic field, in our DFT code (4 atoms): 211 s on 16 vCPUs (Intel Xeon).", "r²SCAN phonons and their Hall coefficient, in our DFT code (4 atoms): 2,461 s on 32 vCPUs (Intel Xeon).", "PBEsol relaxation of the crystal, with a search for lower electronic states, in our DFT code (4 atoms): 51 s on 32 vCPUs (AMD EPYC).", "PBEsol phonons and their Hall coefficient, in our DFT code (4 atoms): 1,388 s on 32 vCPUs (Intel Xeon).", "RPBE relaxation of the crystal, with a search for lower electronic states, in our DFT code (4 atoms): 216 s on 32 vCPUs (Intel Xeon).", "RPBE phonons and their Hall coefficient, in our DFT code (4 atoms): 842 s on 32 vCPUs (Intel Xeon)."]}